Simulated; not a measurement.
{"material": "amorphous SiO₂/largely crystalline HfO₂ with an oxide layer of 50% Ga and 50% Ta", "family": "dipole layers between amorphous silica and largely crystalline hafnia", "design": {"dopant": "Ta", "codopant": "Ga", "share": 50}, "added_cations_1e14_per_cm2": {"Ga": 3.63, "Ta": 3.63}, "method": "Learned potentials made this structure. NEP89 quenched the two films, and PET-MAD relaxed them, and then, with every mass set to 25 u, melted the middle of the stack at 5000 K, held it at 3200 K for 4.5 ps, cooled it to 1400 K in 9 ps and then to 100 K, and relaxed it. r²SCAN at 500 eV (PAW, Γ point, dipole correction) then relaxed it for up to 12 steps, towards 0.12 eV/Å. Atoms tagged 0 stayed where the potentials put them, and those tagged 2 moved as one body. The undoped stacks' and crystalline oxides' values were calculated beforehand in the DFT code, with the same PAW files. A threshold shift is the vacuum step of a blank, which is the same stack with a layer of HfO₂, less this stack's.", "check_against_measurements": "This method missed its check: for six elements, differences between mean shifts were 0.32 V off, where 0.25 was allowed and predicting no change gives 0.44. That supports a large change's direction, and not its size. The other quantities are unchecked. No measured shift was compared for Ga.", "limits": "There is no silicon channel, gate metal or fixed charge, and the layer was put at the interface by hand. The potentials have no explicit long-range electrostatics. PET-MAD's energies favour large dipoles more than r²SCAN's do, so it probably exaggerates differences between layers. The slab's free faces can set its gap. The melt's height is fixed by an assumed volume for each oxide, which the added thickness mostly repeats.", "note": "This is one small glass. Its step scatters from glass to glass by 0.6 to 1.2 V, depending on the layer, so only the mean of many is a prediction. A state's shares are as the DFT code divides it among the atoms, and another division would give other shares.", "zero_of_the_shifts": "The blank only adds HfO₂ to HfO₂, which should shift nothing, yet its vacuum step lies 0.26 ± 0.05 V from that of the stack with no layer, for an unknown cause. So the zero of these shifts is unsure by about that much, and those from the blank were mostly more negative than the measured ones.", "threshold_shift_of_all_cells_V": {"mean": 0.022, "standard_error": 0.058, "cells": 127, "mean_from_the_stack_with_no_layer": 0.29}, "r2SCAN": {"vacuum_step_hafnia_less_silica_eV": -1.383, "slab_gap_eV": 3.908, "highest_filled_state_shares": {"O": 0.96, "Si": 0.0, "Hf": 0.04, "Ga": 0.0, "Ta": 0.0}, "lowest_empty_state_shares": {"O": 0.37, "Si": 0.0, "Hf": 0.16, "Ga": 0.02, "Ta": 0.44}, "threshold_shift_V": -0.523, "largest_force_left_eV_per_angstrom": 0.239, "dopants": {"Ga": {"effective_coordination_number": 3.85, "oxygen_bond_angstrom": 1.854, "share_of_its_oxygens_on_Si": 0.27, "share_of_its_oxygens_on_Hf": 0.67}, "Ta": {"effective_coordination_number": 5.2, "oxygen_bond_angstrom": 1.948, "share_of_its_oxygens_on_Si": 0.11, "share_of_its_oxygens_on_Hf": 0.78}}, "Si_O_Si_bridges": 44, "oxygens_on_one_Si": 8, "O_O_bonds": 0}, "structure_from_the_learned_potentials": {"cell_angstrom": [10.5, 10.5, 29.0], "elements": "O O O O O Si O Si O O O O Si O Si O Si O Si O O O O Si O Si Si Si O Si O O O Si O Si Si O Si Si O O Si O O Si O Si O O O O O O O Si Si O O O O Si O O O O O O Si O O Si O Hf O O O O Hf Hf O O Hf O O Hf O O Hf O Hf O O O O O Hf O Hf O O O O O O O Hf O O O Hf Hf Hf O O Hf O Hf Hf O O O Hf Hf Hf O O O O O O Hf Hf Hf O O Hf O O O O O O Hf O Ga O O O O O O O Ga O O Ga O O O Ga O Ta O O Ta Ta Ta", "tags": "000101110101011001100000000101101110000000101101110011000101111110111101122221211211221121212222121122221221211221121212221111222112111211111212111111111111111111111111", "positions_angstrom": [[1.98, 3.914, 7.834], [7.871, 2.614, 7.951], [5.545, 5.747, 6.455], [5.546, 8.476, 10.413], [4.013, 0.08, 5.875], [2.276, 1.703, 11.62], [3.286, 4.685, 10.671], [0.732, 4.437, 11.5], [9.98, 6.447, 5.074], [9.256, 1.713, 12.943], [4.756, 4.007, 8.223], [6.366, 1.272, 10.647], [0.583, 4.335, 8.563], [7.363, 9.812, 9.132], [4.143, 7.672, 10.334], [0.914, 9.46, 8.813], [7.845, 2.907, 6.336], [1.307, 2.944, 11.248], [2.277, 10.12, 9.348], [8.814, 4.104, 5.815], [8.344, 1.584, 5.501], [6.611, 7.559, 8.132], [1.002, 4.284, 5.42], [5.262, 9.753, 6.491], [1.362, 9.98, 6.299], [8.335, 0.04, 6.023], [10.143, 5.045, 5.914], [7.433, 9.028, 12.853], [5.351, 8.254, 5.868], [6.458, 2.755, 14.12], [1.052, 9.974, 14.856], [2.798, 0.661, 8.127], [9.92, 4.316, 12.442], [7.633, 0.278, 10.376], [2.019, 1.51, 13.212], [9.176, 7.733, 5.712], [5.084, 4.227, 6.654], [10.095, 8.07, 7.009], [2.203, 3.553, 6.245], [0.196, 9.522, 7.364], [6.27, 3.27, 6.086], [4.989, 9.603, 8.078], [5.348, 2.367, 11.292], [9.394, 0.018, 7.278], [8.952, 1.034, 9.869], [4.584, 4.716, 9.674], [2.123, 1.965, 5.94], [3.165, 5.576, 12.042], [8.013, 9.894, 11.637], [5.624, 3.828, 10.592], [6.756, 10.362, 6.362], [8.835, 9.25, 5.094], [4.576, 6.347, 9.433], [3.616, 7.112, 11.754], [10.26, 2.956, 8.736], [2.582, 0.539, 6.528], [6.294, 7.138, 6.585], [3.109, 8.759, 9.733], [7.734, 7.048, 5.904], [4.009, 4.931, 13.228], [8.412, 3.273, 10.716], [8.8, 3.156, 12.328], [5.51, 2.354, 12.899], [1.6, 5.476, 12.384], [1.9, 0.411, 10.711], [10.331, 5.324, 7.516], [3.8, 1.965, 11.116], [0.57, 5.066, 10.004], [8.825, 2.522, 9.294], [5.722, 3.725, 15.237], [3.7, 4.014, 5.837], [6.131, 8.844, 8.956], [8.873, 4.544, 19.645], [1.841, 7.398, 22.399], [5.338, 0.715, 23.926], [0.09, 1.028, 22.1], [5.337, 3.522, 23.864], [9.0, 3.979, 15.74], [8.841, 2.148, 22.394], [4.005, 1.46, 19.199], [9.116, 6.534, 14.897], [1.838, 0.715, 23.922], [2.335, 4.521, 17.297], [10.053, 9.504, 19.172], [5.342, 8.775, 23.872], [5.341, 7.399, 22.403], [6.346, 4.399, 19.232], [5.518, 2.131, 20.256], [3.591, 10.064, 23.498], [3.845, 8.285, 15.313], [0.092, 10.066, 23.496], [6.042, 9.474, 16.199], [3.59, 1.03, 22.106], [8.841, 5.963, 23.924], [5.336, 5.962, 23.926], [7.094, 8.807, 21.921], [2.194, 8.964, 16.321], [0.09, 6.282, 22.104], [0.46, 0.542, 19.883], [8.579, 7.453, 20.133], [1.839, 5.962, 23.92], [3.59, 6.282, 22.104], [1.837, 3.522, 23.859], [7.09, 6.283, 22.111], [4.111, 5.454, 16.565], [3.584, 3.552, 21.909], [0.088, 4.811, 23.488], [6.733, 7.854, 18.225], [0.09, 8.802, 21.918], [6.57, 5.657, 17.158], [0.209, 3.702, 19.67], [3.586, 4.812, 23.49], [5.339, 2.148, 22.397], [3.796, 3.401, 18.308], [1.504, 5.079, 19.121], [7.092, 10.065, 23.502], [2.434, 0.334, 16.882], [1.839, 2.147, 22.39], [6.774, 9.075, 19.806], [1.843, 8.773, 23.868], [8.839, 3.524, 23.863], [0.085, 3.553, 21.906], [3.53, 8.648, 19.781], [5.63, 3.792, 17.425], [0.067, 7.644, 19.158], [7.414, 10.479, 18.5], [7.088, 3.556, 21.911], [7.09, 1.033, 22.112], [8.842, 8.774, 23.876], [0.94, 7.975, 17.421], [8.845, 0.605, 16.262], [7.088, 4.813, 23.495], [7.628, 6.002, 18.901], [5.356, 7.426, 16.769], [0.249, 3.912, 17.427], [8.845, 0.716, 23.923], [9.74, 0.35, 14.371], [1.788, 7.65, 20.226], [5.307, 7.664, 20.314], [1.682, 2.271, 20.251], [2.627, 3.039, 15.895], [3.599, 8.806, 21.916], [5.914, 9.442, 13.166], [8.841, 7.401, 22.404], [8.87, 2.044, 20.353], [4.931, 9.636, 14.61], [3.739, 8.068, 17.852], [5.272, 1.561, 17.498], [7.559, 7.437, 12.518], [7.595, 3.685, 13.342], [4.99, 10.123, 19.563], [0.251, 1.912, 15.43], [5.945, 6.651, 14.821], [4.716, 5.243, 14.792], [1.31, 5.686, 15.901], [7.592, 2.589, 17.467], [7.576, 6.534, 14.03], [3.969, 0.65, 14.753], [2.394, 10.414, 19.616], [8.466, 9.381, 14.078], [7.325, 3.06, 20.049], [9.368, 6.364, 17.806], [9.501, 2.427, 16.81], [10.396, 1.805, 18.426], [6.873, 1.468, 14.982], [2.297, 1.36, 15.157], [9.988, 5.536, 16.192], [6.856, 0.622, 16.853]]}, "structure_after_r2SCAN": {"cell_angstrom": [10.5, 10.5, 29.0], "elements": "O O O O O Si O Si O O O O Si O Si O Si O Si O O O O Si O Si Si Si O Si O O O Si O Si Si O Si Si O O Si O O Si O Si O O O O O O O Si Si O O O O Si O O O O O O Si O O Si O Hf O O O O Hf Hf O O Hf O O Hf O O Hf O Hf O O O O O Hf O Hf O O O O O O O Hf O O O Hf Hf Hf O O Hf O Hf Hf O O O Hf Hf Hf O O O O O O Hf Hf Hf O O Hf O O O O O O Hf O Ga O O O O O O O Ga O O Ga O O O Ga O Ta O O Ta Ta Ta", "tags": "000101110101011001100000000101101110000000101101110011000101111110111101122221211211221121212222121122221221211221121212221111222112111211111212111111111111111111111111", "positions_angstrom": [[1.98, 3.914, 7.834], [7.871, 2.614, 7.951], [5.545, 5.747, 6.455], [5.577, 8.5, 10.404], [4.013, 0.08, 5.875], [2.41, 1.617, 11.649], [3.452, 4.641, 10.759], [0.977, 4.437, 11.48], [9.98, 6.447, 5.074], [9.494, 1.818, 12.903], [4.756, 4.007, 8.223], [6.509, 1.141, 10.752], [0.583, 4.335, 8.563], [7.382, 9.843, 9.059], [4.201, 7.651, 10.316], [0.914, 9.46, 8.813], [7.845, 2.907, 6.336], [1.505, 2.915, 11.302], [2.315, 10.07, 9.315], [8.814, 4.104, 5.815], [8.344, 1.584, 5.501], [6.611, 7.559, 8.132], [1.002, 4.284, 5.42], [5.262, 9.753, 6.491], [1.362, 9.98, 6.299], [8.335, 0.04, 6.023], [10.143, 5.045, 5.914], [8.094, 8.869, 12.764], [5.351, 8.254, 5.868], [6.805, 2.86, 14.12], [1.635, 9.918, 14.957], [2.798, 0.661, 8.127], [10.103, 4.401, 12.323], [7.782, 0.186, 10.354], [2.003, 1.237, 13.189], [9.176, 7.733, 5.712], [5.084, 4.227, 6.654], [10.095, 8.07, 7.009], [2.203, 3.553, 6.245], [0.196, 9.522, 7.364], [6.27, 3.27, 6.086], [4.989, 9.603, 8.078], [5.535, 2.312, 11.32], [9.394, 0.018, 7.278], [9.024, 1.042, 9.834], [4.682, 4.675, 9.689], [2.123, 1.965, 5.94], [3.369, 5.577, 12.106], [8.381, 9.676, 11.404], [5.743, 3.719, 10.507], [6.756, 10.362, 6.362], [8.835, 9.25, 5.094], [4.667, 6.307, 9.464], [3.715, 7.124, 11.76], [10.26, 2.956, 8.736], [2.582, 0.539, 6.528], [6.294, 7.138, 6.585], [3.124, 8.682, 9.676], [7.734, 7.048, 5.904], [4.292, 4.995, 13.258], [8.463, 3.289, 10.715], [9.02, 3.225, 12.267], [5.893, 2.502, 12.873], [1.811, 5.422, 12.451], [2.038, 0.382, 10.679], [10.331, 5.324, 7.516], [3.978, 1.88, 11.337], [0.758, 5.054, 9.992], [8.828, 2.523, 9.284], [6.086, 3.799, 15.233], [3.7, 4.014, 5.837], [6.155, 8.864, 8.943], [9.483, 4.563, 19.56], [2.52, 7.426, 22.26], [6.017, 0.743, 23.788], [0.769, 1.056, 21.961], [6.016, 3.55, 23.726], [9.599, 3.933, 15.624], [9.52, 2.176, 22.255], [4.636, 1.47, 19.128], [9.604, 6.426, 14.78], [2.517, 0.743, 23.783], [2.906, 4.523, 17.183], [10.816, 9.44, 19.026], [6.021, 8.803, 23.734], [6.021, 7.427, 22.264], [6.963, 4.447, 19.161], [6.19, 2.163, 20.123], [4.27, 10.092, 23.359], [4.432, 8.239, 15.168], [0.771, 10.094, 23.357], [6.58, 9.524, 16.072], [4.269, 1.058, 21.968], [9.52, 5.991, 23.785], [6.015, 5.99, 23.787], [7.774, 8.835, 21.782], [2.85, 8.898, 16.26], [0.769, 6.31, 21.965], [1.108, 0.524, 19.752], [9.243, 7.476, 20.004], [2.518, 5.99, 23.781], [4.269, 6.31, 21.965], [2.516, 3.55, 23.72], [7.769, 6.311, 21.972], [4.627, 5.547, 16.545], [4.263, 3.58, 21.77], [0.767, 4.839, 23.35], [7.397, 7.891, 18.063], [0.769, 8.83, 21.779], [7.15, 5.664, 17.07], [0.813, 3.697, 19.546], [4.265, 4.84, 23.351], [6.018, 2.176, 22.258], [4.367, 3.416, 18.234], [2.024, 5.157, 18.996], [7.771, 10.093, 23.363], [3.174, 0.319, 16.792], [2.518, 2.175, 22.252], [7.449, 9.102, 19.651], [2.523, 8.801, 23.729], [9.518, 3.552, 23.724], [0.764, 3.581, 21.767], [4.214, 8.667, 19.657], [6.199, 3.813, 17.393], [0.764, 7.546, 19.046], [8.081, 10.483, 18.33], [7.767, 3.584, 21.772], [7.77, 1.061, 21.974], [9.521, 8.802, 23.737], [1.64, 7.82, 17.318], [9.348, 0.68, 15.981], [7.768, 4.841, 23.356], [8.244, 6.042, 18.783], [6.012, 7.438, 16.63], [0.827, 3.888, 17.332], [9.524, 0.744, 23.785], [10.448, 0.43, 14.128], [2.491, 7.655, 20.104], [5.998, 7.672, 20.168], [2.316, 2.286, 20.104], [3.21, 2.989, 15.819], [4.278, 8.834, 21.778], [6.61, 9.312, 13.181], [9.521, 7.429, 22.265], [9.559, 2.066, 20.214], [5.476, 9.632, 14.461], [4.422, 8.14, 17.724], [5.868, 1.586, 17.42], [8.192, 7.276, 12.467], [7.914, 3.916, 13.371], [5.668, 10.148, 19.463], [0.861, 1.896, 15.366], [6.52, 6.568, 14.698], [5.131, 5.352, 14.749], [1.893, 5.608, 15.725], [8.19, 2.601, 17.415], [8.1, 6.14, 13.826], [4.397, 0.587, 14.388], [3.063, 10.425, 19.507], [9.268, 9.417, 13.767], [8.001, 3.099, 19.902], [9.964, 6.347, 17.674], [10.074, 2.394, 16.71], [11.036, 1.729, 18.261], [7.246, 1.564, 14.918], [2.84, 1.279, 15.153], [10.567, 5.515, 16.051], [7.426, 0.642, 16.717]]}, "run_times": ["melt and quench of 2 cells with the learned potential PET-MAD, 64 runs (168 atoms): 1,980 to 5,431 s each on 4 vCPUs (AMD EPYC, Intel Xeon).", "r²SCAN relaxation, 128 runs (168 atoms): 87 to 1,129 s each on 16 vCPUs (AMD EPYC, Intel Xeon).", "HSE06 single point, 4 runs (168 atoms): 411 to 964 s each on 16 vCPUs (AMD EPYC, Intel Xeon)."]}